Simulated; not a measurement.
{"formula": "MgIrGe2", "space_group": "Cmcm", "property": "Mössbauer parameters", "of": {"nucleus": "193Ir"}, "method": {"name": "r²SCAN", "program": "dft", "known_error": "These runs use's own PAW data, which differ from the ground state's."}, "notes": ["Spin–orbit coupling is left out, which can move the gradients at and beside Ir. In our tests it moved some heavy elements' by next to nothing, and Bi's in Bi₂Se₃ by over half.", "The line was fitted to shifts from −2.26 to +0.26 mm/s, so one outside that range may be further off."], "structure": {"cell": {"a": 3.837, "b": 9.271, "c": 7.485}, "sites": [["Mg", "4c", 0, 0.0724, 0.25], ["Ir", "4c", 0, 0.787, 0.25], ["Ge", "8f", 0, 0.3603, 0.0415]], "relaxed_in": "r²SCAN", "starting_structure": "a calculated one from the Alexandria database"}, "values": {"sites": {"Ir": {"isomer_shift_mm_per_s": 0.34, "quadrupole_splitting_mm_per_s": -1.04, "Vzz_1e21_V_per_m2": -6.57, "asymmetry": 0.41, "Vzz_axis": "along c"}}}, "ground_state": {"method": "r²SCAN", "program": "dft", "energy_above_hull_meV_per_atom": 11, "magnetic_order": "none"}, "notes_on_the_results": {"notes": ["The parameters are for atoms at rest. Velocities are for the γ ray of 73 keV. The splitting has the sign of eQVzz, for the ground level's tabulated quadrupole moment Q of +751 mb (Stone, IAEA, INDC(NDS)-0833, 2021).", "By Löwdin's projections in the DFT code, Ir's d orbitals hold 8.22 electrons, and dxy + dx²−y² − (dxz + dyz)/2 − dz² is +0.21, with z along the axis of Vzz. These counts move charge from anions to cations, so they compare only between sites with like neighbours, and to about 0.03 electron. A positive imbalance makes Vzz more positive, but uneven p orbitals, which aren't counted, often outweigh it.", "The isomer shift is against Ir metal, from the density at the nucleus by a straight line that is fitted to the measured shifts of 7 sites. So few sites make the known error itself unsure, and five of them are complex ions, which we calculated in salts of our own choice."]}, "run_times": {"this_property": ["r²SCAN single point with electric field gradients (8 atoms, 2,880 k-points): 3.2 min on 4 vCPUs (Intel Xeon).", "r²SCAN single point with electric field gradients on a coarser k-mesh as a check (8 atoms, 1,512 k-points): 1.9 min on 4 vCPUs (Intel Xeon).", "r²SCAN single point (8 atoms, 800 k-points): 36 s on 4 vCPUs (AMD EPYC).", "Together these used 23 vCPU-minutes."]}}